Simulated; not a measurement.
{"formula": "La2Cu", "space_group": "I4/mmm", "property": "plasma frequency and Fermi velocity", "method": {"name": "r²SCAN", "program": "The DFT code and BoltzTraP2 26.3.1", "known_error": "In our tests on 28 metals, its plasma frequencies missed the measured ones by 13% in the median and were mostly too high, most of all in the magnets Fe and FeSn, at 1.7 and 2.6 times the measured."}, "notes": ["BoltzTraP2 interpolated the bands from 636 irreducible k-points. The sums over the Fermi surface are at 300 K, without spin–orbit coupling. The plasma frequency is Drude's, unscreened. All electrons are taken to have one mean free path λ, which isn't calculated. Correlations that make electrons heavier are left out.", "These are the figures of the magnetic order that is given, and can change much with that order.", "The remaining notes are on the crystal's structure and ground state.", "r²SCAN can give a metal moments that are too large, or that the real one lacks, and can choose the wrong order."], "caution": "The crystal's structure or ground state is in some doubt; see the notes after the results.", "values": {"plasma_frequency_eV": 4.02, "rms_fermi_velocity_1e5_m_per_s": 4.26, "resistivity_times_mean_free_path_1e-16_ohm_m2": 14.3, "lowest_plasma_frequency_eV": 3.21, "highest_plasma_frequency_eV": 4.37, "resistivity_times_mean_free_path_along_best_axis_1e-16_ohm_m2": 11.7, "resistivity_times_mean_free_path_along_worst_axis_1e-16_ohm_m2": 25.6, "spin_polarisation_of_current_percent": -10}, "structure": {"cell": {"a": 3.716, "c": 12.585}, "sites": [["La", "4e", 0, 0, 0.3623], ["Cu", "2a", 0, 0, 0]], "relaxed_in": "r²SCAN", "starting_structure": "a calculated one from the Alexandria database"}, "ground_state": {"method": "r²SCAN", "program": "dft", "energy_above_hull_meV_per_atom": 35, "magnetic_order": "ferromagnetic"}, "notes_on_the_results": {"notes": ["The plasma frequency is 4.37 eV in the ab plane and 3.21 along c, with a root mean square of 4.02.", "The resistivity times λ is 11.7 × 10⁻¹⁶ Ω m² in the ab plane and 25.6 along c, with a harmonic mean of 14.3.", "The mean plasma frequency is 2.69 eV for the majority spin and 2.99 eV for the minority spin, which add in squares. In these sums the two spins have 0.45 and 0.54 states per eV and atom, with root-mean-square velocities of 4.23 and 4.29 × 10⁵ m/s. With one relaxation time, the current's spin polarisation is 10%, in favour of the minority spin.", "The remaining notes are on the crystal's structure and ground state.", "The crystal's relaxation began in space group C2/m with 6 atoms in the primitive cell, and ended within 0.03 Å of the higher symmetry of space group I4/mmm.", "The crystal lies 35 meV per atom above another structure of this formula, one built by analogy with a form of La₂Au, in space group Pnma."]}, "run_times": {"this_property": ["r²SCAN single point with band energies, 3 runs (3 atoms, 2,700 k-points, spin-polarised): from 26 s (bands at 266 k-points) to 30 s (bands at 636 k-points) on 16 vCPUs (AMD EPYC), summing to 82 s.", "BoltzTraP2, band interpolation and Boltzmann transport, 2 runs (3 atoms, 7 bands): 7 s (266 irreducible k-points) and 7 s (636 irreducible k-points) on 4 vCPUs (AMD EPYC).", "Together these used 23 vCPU-minutes."]}}